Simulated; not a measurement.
{"step": "SiH3Cl* → SiH2Cl* + H*", "covered_by": "Cl*, 14 in the cell, or 9.1 a nm²", "face": "NbSi₂(10-12)", "about": "Part of a network of reactions for the thermal atomic layer deposition of NbSi2 on itself. The slab was cut from the crystal at rev-vdW-DF2's lattice (a = 4.810, c = 6.607 Å), and is 7.6 Å thick, with its lowest 52% of atoms held and Si outermost. In rev-vdW-DF2 it had the lowest surface energy, by only 1 to 3%, of 24 endings of 6 low-index faces that aren't polar, each in its smallest cell, at chemical potentials midway between those of the film's equilibria with its two neighbouring solids. In rev-vdW-DF2's tests of this slab with Cl, CO and an adatom, a finer k-mesh than the energies' moved an energy of adsorption by up to 0.006 eV (0.5%), a wider cell (where the site was the same) by 0.01 eV (1.0%), and more held layers by 0.03 eV (2.5%), where the percentages are of those energies' mean size.", "method": "Plane-wave PAW DFT in our DFT code. rev-vdW-DF2 made the structures and vibrations, from starts that learned potentials proposed, and r²SCAN+rVV10, optB88-vdW and RPBE are single points on those structures. optB88-vdW is close kin to rev-vdW-DF2, so their agreement shows little. RPBE has no dispersion, so it binds large fragments too weakly, to the slab and to each other. A star marks what is adsorbed. Energies are electronic, with no zero-point energy unless they say so. PET-MAD ran with D3 dispersion. The slab is Nb27Si60, with its lowest 45 atoms held, in a cell of 1.53 nm² by 25 Å, with a dipole correction. Its k-mesh is 2×2 shifted for structures and 3×3 shifted for energies, which are extrapolated from a Gaussian smearing of 0.2 eV. Each energy had a search for lower electronic states. rev-vdW-DF2's also tested for a magnet, and the other methods have spin only where it found one. In a bond or a structure the slab's atoms are marked (s) and the layer's (l), and z is from the slab's highest atom under the layer alone. Atoms count as bonded within 1.22 times the sum of their covalent radii plus 0.1 Å, and hollows of different stacking aren't told apart. Wavenumbers are with the slab held still, so by the reduced mass the stretch of a bond to one of its atoms is too low, by up to about half where that atom is much the lighter. The layer is held still too, so the stretch of a heavy atom's bond to one of its light atoms can be several times too low. The layer's copies are spectators, and whatever the equation names is added to them. Every structure has that same count, which stay whole on the slab but are arranged anew, and its energy is taken against the layer alone, as its own search arranged it, which needn't be the lowest way. What is added can squeeze the spectators into the rest of a small cell, which can cost more than on a wide face at this coverage. Only a metal atom that is added, bare or in a complex, may bond to spectators, and not if one of its ligands is their like. Any other bond to one counts as another species, and so as another step. Whether such a layer would form, or last at a process's temperature, isn't tested here. Each reactant and product is at its lowest found, in a cell of its own with the whole layer. But SiH3Cl* was sought by landing the free molecule, so a lower form may lie behind a barrier. A path may pass through such a form, and the values still count from the given one.", "the_layer_alone_in_rev-vdW-DF2": {"copies_by_their_bonds": {"Cl to 1 Nb and 1 Si": 9, "Cl to 1 Si": 4, "Cl to 2 Nb": 1}, "it_rebuilds_the_face": "It moves atoms of the slab by up to about 1.6 Å."}, "search": "The learned potential PET-MAD began 18 scans and 40 guesses with the bonds half made, tried tops in 64 further arrangements of the spectators, and refined the lowest. DFT tried 3 of its lowest paths, and a lower one may exist. Moves between sites, of the spectators too, are taken to be faster than the step.", "known_errors": ["Against 15 barriers of small molecules on Ru, Rh, Ir and NiAl, derived from measurements (three are those of functionals that match molecular beams, one of them RPBE), the mean absolute error was 0.41 eV (46% of the mean size) in rev-vdW-DF2, 0.50 (55%) in r²SCAN+rVV10, 0.35 (39%) in optB88-vdW and 0.16 (18%) in RPBE. On average rev-vdW-DF2 put the 7 from the gas 0.56 eV (77%) too low, the 5 splittings on the surface 0.29 eV (31%) too low and the 3 recombinations 0.28 eV (22%) too high. In rev-vdW-DF2, 29 differences between them of over 0.2 eV (0.87 on average) were 58% off, and 86% had the right sign. So rev-vdW-DF2 missed our pass mark (0.2 eV and 25%, with differences under 50% off and 85% right in sign). RPBE met it. Trends between faces are barely tested. No measured case had a halogen, a precursor or a large ligand, or was on Mo or a silicide.", "That check is of clean faces. Among spectators only two values were checked, water's binding among O on Ru and CO's barrier to burning among O on Rh (with 0.44 of a layer, against the measured 0.5), and the mean absolute error was 0.18 eV (20% of the mean size) in rev-vdW-DF2, 0.33 (37%) in r²SCAN+rVV10, 0.18 (21%) in optB88-vdW and 0.27 (30%) in RPBE. These are too few for a pass.", "A lower arrangement may exist. A fragment that is no step's reactant has seldom had such a start.", "Of 161 random states and tops on covered faces, a search twice as long from another seed found one lower by over 0.1 eV for 29 (18%), by 1.12 eV at most, and only a higher one for 25. It found one for 1 of the 2 that had none.", "In 14 random cases with no spin in the narrower cells, VASP's r²SCAN+rVV10 gave the saddles' heights over their two ends within 0.008 eV of this program's on average (1.0% of their mean size), and 0.04 eV at worst."], "outcome": "On the lowest proposed path DFT found no saddle, and its start relaxed straight to the products. The top is no stationary point: DFT relaxed it with its reacting coordinates held where PET-MAD's path was highest, and with springs on any other bond within the adsorbate that was about to part.", "top_above_the_reactants_eV": {"covered": {"r²SCAN+rVV10": 0.49, "optB88-vdW": 0.81, "RPBE": 1.01}, "clean": {"rev-vdW-DF2": 0.02, "r²SCAN+rVV10": 0.03, "optB88-vdW": 0.03, "RPBE": 0.02}}, "top_above_the_free_molecule_eV": {"covered": {"r²SCAN+rVV10": 0.2, "optB88-vdW": 0.42, "RPBE": 1.17, "signs": "agree"}, "clean": {"rev-vdW-DF2": -0.98, "r²SCAN+rVV10": -1.01, "optB88-vdW": -0.81, "RPBE": -0.19}}, "top_above_the_products_eV": {"covered": {"r²SCAN+rVV10": 0.45, "optB88-vdW": 0.61, "RPBE": 0.25}, "clean": {"rev-vdW-DF2": 0.5, "optB88-vdW": 0.43, "RPBE": 0.47}}, "reaction_energy_eV": {"covered": {"r²SCAN+rVV10": 0.04, "optB88-vdW": 0.2, "RPBE": 0.76, "signs": "agree"}, "clean": {"rev-vdW-DF2": -0.48, "r²SCAN+rVV10": -0.57, "optB88-vdW": -0.39, "RPBE": -0.44}}, "rates": {"about": "By transition-state theory, at kT/h over the highest in free energy of the top and the two sides, with no tunnelling, diffusion or count of equivalent paths. Where two fragments meet, a constant is per site, and is to be multiplied by both coverages. The adsorbate's atoms vibrate harmonically on a rigid slab, with imaginary modes and those under 50 cm⁻¹ raised to that, which understates the entropy of what is loosely bound. They leave out the layer's own vibrations and the entropy of its arrangements.", "°C": [200, 300, 400], "forward": {"rev-vdW-DF2_zero_point_change_to_the_top_eV": -0.07, "rev-vdW-DF2_prefactor_over_the_top_at_300_°C_per_s": "1.3e+10", "log10_rate_constant_per_s": {"rev-vdW-DF2": [4.0, 5.0, 5.7], "r²SCAN+rVV10": [5.7, 6.4, 6.9], "optB88-vdW": [2.3, 3.6, 4.5], "RPBE": [0.1, 1.8, 3.0], "range": [5.6, 4.6, 3.9], "range_without_RPBE": [3.4, 2.8, 2.4]}}, "backward": {"rev-vdW-DF2_zero_point_change_to_the_top_eV": -0.06, "rev-vdW-DF2_prefactor_over_the_top_at_300_°C_per_s": "1.2e+12", "log10_rate_constant_per_s": {"rev-vdW-DF2": [6.4, 7.4, 8.1], "r²SCAN+rVV10": [7.9, 8.7, 9.2], "optB88-vdW": [6.2, 7.2, 8.0], "RPBE": [10.1, 10.4, 10.7], "range": [3.9, 3.2, 2.7], "range_without_RPBE": [1.7, 1.5, 1.2]}}, "from_the_gas": {"about": "Of an ideal gas that is trapped at every collision, and then either leaves or takes this step, on 15 sites a nm². It assumes a free way to where the path begins, which may be a ready hole in the layer, so the real chance may be orders of magnitude lower.", "collisions_per_site_and_s_at_10_Pa": [9900.0, 9000.0, 8300.0], "log10_chance_per_collision_if_the_way_in_is_free": {"rev-vdW-DF2": [-8.4, -7.7, -7.2], "r²SCAN+rVV10": [-6.6, -6.2, -5.9], "optB88-vdW": [-9.0, -8.2, -7.6], "RPBE": [-17.0, -14.8, -13.2], "range": [10.4, 8.6, 7.3], "range_without_RPBE": [2.4, 2.0, 1.7]}}}, "in_rev-vdW-DF2": {"apart": {"SiH3Cl*": "it lies clear of the slab", "H*": "H to 1 Nb and 1 Si", "SiH2Cl*": "Si to 1 Si"}, "along_the_path": {"top": {"eV_against_the_top_on_the_structures_mesh": 0.0, "parting_Si1–H4_Å": 1.76, "bonded": "Si to 2 Nb and 3 Si; H to 1 Nb (×2)"}, "after": {"eV_against_the_top_on_the_structures_mesh": -0.22, "parting_Si1–H4_Å": 2.81, "bonded": "Si to 2 Nb and 3 Si; H to 1 Si; H to 1 Nb; H to 1 Nb and 1 Si"}}, "at_the_top": {"bonds_to_the_slab_Å": {"Si1–Nb(s)": [2.6, 2.64], "Si1–Si(s)": [2.8, 2.81, 2.92], "H3–Nb(s)": [1.85], "H4–Nb(s)": [1.87]}, "own_bonds_Å": {"Si1–H2": 1.57, "Si1–H3": 1.72, "Si1–H4": 1.76, "Si1–Cl5": 2.08}, "bader_charge_e": -0.55, "bader_charges_e": {"Si1": 1.72, "H2": -0.62, "H3": -0.49, "H4": -0.46, "Cl5": -0.7}, "work_function_eV": {"the_layer_alone": 5.21, "with_it": 5.31}, "wavenumbers_cm-1": "51 78 156 232 258 481 504 523 725 750 871 1034 1535 1593 1641", "to_the_nearest_spectators_Å": ["H4–Cl(l) 2.86", "H2–Cl(l) 3.10", "H3–Cl(l) 3.15"], "structure_Å": "Si1 0.00 0.00 0.40; H2 -1.24 -0.95 0.59; H3 1.21 -1.22 0.46; H4 -0.21 1.72 0.10; Cl5 0.45 0.43 2.38; Nb(s) -0.05 1.53 -1.76; Nb(s) 1.37 -1.31 -1.38; Si(s) -2.52 0.58 -0.96; Si(s) 2.30 1.02 -0.84; Si(s) -0.95 -2.41 -0.66; Cl(l) 0.57 4.27 1.13; Cl(l) -4.07 -2.19 0.62; Cl(l) 2.57 -3.69 1.86"}}, "notes": ["SiH3Cl* is bound differently on the clean face (Si to 2 Nb and 1 Si; H to 1 Nb (×2)), so the two faces' values are of unlike states.", "In RPBE the reactant lies above the free molecule at this structure, so barriers and rates from that state mean little there."], "doubts": ["Some of these results are doubtful; see the notes after them."], "notes_on_the_results": {"doubts": ["SiH3Cl*, with the layer, moves an atom of the slab by about 1.63 Å, so it doesn't simply lie on the face as that was cut.", "In rev-vdW-DF2 2 of 5 starts of SiH3Cl* didn't stay as they were. The lowest of those became SiH2Cl* + H*, 0.84 eV above the given state, which may be short-lived.", "In rev-vdW-DF2 1 of 4 starts of SiH3Cl* on the clean face didn't stay as they were. The lowest of those became SiH2Cl* + H*, 0.10 eV above the given state, which may be short-lived.", "H*, with the layer, moves an atom of the slab by about 1.73 Å, so it doesn't simply lie on the face as that was cut.", "SiH2Cl*, with the layer, moves an atom of the slab by about 1.73 Å, so it doesn't simply lie on the face as that was cut.", "In rev-vdW-DF2 3 of 5 starts of SiH2Cl* didn't stay as they were. The lowest of those moved an atom of the surface by 2.2 Å, 0.04 eV above the given state.", "The top, with the layer, moves an atom of the slab by about 2.01 Å, so it doesn't simply lie on the face as that was cut.", "Another path has a saddle in rev-vdW-DF2, at +0.40 eV from this top."]}, "run_times": ["a search for a fragment's layers with the learned potential PET-MAD (107 atoms): 3,596 s on 16 vCPUs (AMD EPYC).", "anneals by molecular dynamics, and relaxations with a learned potential, and not DFT (101 atoms): 86 s on one shared H100.", "relaxations with a learned potential, and not DFT (101 atoms): 1 s on one shared H100.", "rev-vdW-DF2 relaxation of a slab in our DFT code, 5 runs (101 atoms): 80 to 819 s each on 16 vCPUs (AMD EPYC, Intel Xeon).", "rev-vdW-DF2 single point on a slab in our DFT code, with a search for lower electronic states, 4 runs (101 to 106 atoms): 35 to 357 s each on 16 vCPUs (AMD EPYC, Intel Xeon).", "a search for a fragment's poses with the learned potential PET-MAD (92 atoms): 336 s on 16 vCPUs (AMD EPYC).", "a search for a step's saddles with the learned potential PET-MAD, 2 runs (92 to 106 atoms): 641 to 1,782 s each on 16 vCPUs (AMD EPYC).", "a search for a fragment's poses among spectators with the learned potential PET-MAD (106 atoms): 2,255 s on 16 vCPUs (Intel Xeon).", "rev-vdW-DF2 search for a saddle and its ends in our DFT code, with the learned potential PET-MAD choosing the steps (106 atoms): 2,649 s on 16 vCPUs (Intel Xeon).", "r²SCAN+rVV10 single point on a slab in our DFT code, with a search for lower electronic states, 2 runs (101 to 106 atoms): 124 to 215 s each on 16 vCPUs (AMD EPYC, Intel Xeon).", "optB88-vdW single point on a slab in our DFT code, with a search for lower electronic states, 2 runs (101 to 106 atoms): 52 to 70 s each on 16 vCPUs (AMD EPYC, Intel Xeon).", "RPBE single point on a slab in our DFT code, with a search for lower electronic states, 2 runs (101 to 106 atoms): 27 to 60 s each on 16 vCPUs (AMD EPYC).", "rev-vdW-DF2 force constants of an adsorbate by finite differences in our DFT code (106 atoms): 460 s on 16 vCPUs (AMD EPYC)."]}